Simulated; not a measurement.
{"formula": "NpO3", "space_group": "I4/mcm", "property": "magnetic ordering temperature, exchange couplings and magnons", "method": {"name": "r²SCAN+U (U = 1 eV on Np) fit to collinear orders' energies, with a classical Monte Carlo", "program": "The DFT code and UppASD 6.0.2", "known_error": "Our tests had too few crystals with such spins to give its error."}, "notes": ["The couplings are from the energies of collinear orders, with the relaxed crystal held. 16 runs were made, in cells of up to 32 atoms. The k-meshes have 16 to 75 points.", "The Curie–Weiss temperature is much rougher than an ordering temperature, and can have the wrong sign where couplings compete.", "With the same couplings, quantum spins S would have mean-field and Curie–Weiss temperatures (S + 1)/S times as large as these classical ones.", "With a U the couplings and magnons may still be too strong. Classical spins order too low, which can hide that in the temperature.", "The remaining notes are on the crystal's structure and ground state.", "The ground state's moments on neptunium are the spins alone, without the orbital moments that spin–orbit coupling brings. The real moments on neptunium, and their order, may be quite different, or they may vanish.", "With spin–orbit coupling a gap in r²SCAN+U is usually too narrow, so it needn't be nearer the real one than the gap without.", "r²SCAN+U can choose the wrong magnetic order, or give one to a crystal that really has none."], "structure": {"cell": {"a": 5.908, "c": 8.252}, "sites": [["Np", "4d", 0, 0.5, 0], ["O", "4b", 0, 0.5, 0.25], ["O", "8h", 0.2225, 0.7225, 0]], "relaxed_in": "r²SCAN+U (U = 1 eV on Np)", "starting_structure": "a guess, made by putting other elements into another crystal's structure, and relaxing or resizing it with learned potentials"}, "values": {"neel_temperature_K": null}, "ground_state": {"method": "r²SCAN+U", "program": "dft", "energy_above_hull_meV_per_atom": 0, "magnetic_order": "antiferromagnetic"}, "notes_on_the_results": {"notes": ["Because of the f moments of Np, none of the figures below is given as a value.", "They are fitted to E = −Σ J e·e over pairs of unit vectors, so a positive J favours parallel spins. There are 7 couplings, out to 8.3 Å, which take in those of longer bonds. Of the couplings, 1 is too small to tell from none, and taken as none. The fit misses the energies by 0.02 meV per spin, where those energies span 23 meV per spin. The spins are Np 1.0 μB, by the orders' net moments. Spin–orbit coupling is left out, and the functional describes the f moments of Np badly, so what follows may be far from the truth.", "The chief couplings in meV, each with the first atom's number of such neighbours and how their spins lie: Np–Np −7.10 (2 at 4.13 Å, opposed), −2.30 (4 at 4.18 Å, opposed), −0.05 (4 at 5.87 Å, parallel), +0.02 (4 at 5.87 Å, parallel), −0.02 (4 at 5.91 Å, parallel), +0.34 (2 at 8.25 Å, parallel).", "All of one atom's couplings add up to: Np +23.9 meV. In such a sum each counts as positive where it favours this order. In the model, parallel spins lie 23 meV per spin above this order, with the structure held.", "In the model this order is stable against every small turn, so no spiral, canting or other order lies lower.", "In a classical Monte Carlo (UppASD) it orders at 62 K, against 92 K in mean field. The Curie–Weiss temperature is −89 K for these classical spins.", "Magnons, by UppASD's linear spin-wave theory without anisotropy: their band is 49 meV wide, and long waves travel at 25 km/s in the fastest direction and 13 in the slowest."]}, "run_times": {"this_property": ["r²SCAN+U single point, 16 runs (spin-polarised): from 22 s (8 atoms, 75 k-points) to 2.5 min (32 atoms, 16 k-points) on 4 vCPUs (Intel Xeon), summing to 22 min.", "UppASD, classical Heisenberg Monte Carlo temperature scan with the model's ground state and spin waves (2 spins and 20 couplings per cell, supercells of some thousands of spins): 15 s on 16 vCPUs (Intel Xeon).", "Together these used 93 vCPU-minutes."]}}